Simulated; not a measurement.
{"step": "AlHBr2* → AlBr2* + H*", "face": "γ-TiAl(110)", "about": "Part of a network of reactions for the thermal atomic layer deposition of TiAl on itself. The slab was cut from the crystal at rev-vdW-DF2's lattice (a = 2.808, c = 4.064 Å), and is 8.4 Å thick, with its lowest 57% of atoms held and Al outermost. Its indices are those of the usual four-atom cell, whose a is √2 times that one. In rev-vdW-DF2 it had the lowest surface energy, by only 1 to 3%, of 8 endings of 5 low-index faces that aren't polar, each in its smallest cell, at chemical potentials midway between those of the film's equilibria with its two neighbouring solids. In rev-vdW-DF2's tests of this slab with Cl, CO and an adatom, a finer k-mesh than the energies' moved an energy of adsorption by up to 0.02 eV (1.3%), a wider cell (where the site was the same) by 0.02 eV (1.4%), and more held layers by 0.09 eV (6.0%), where the percentages are of those energies' mean size. The film is taken to be this form of the crystal, though it may grow in another, or be amorphous. The clean slab has no moment in rev-vdW-DF2, but r²SCAN+rVV10 has a magnetic state that is 5 meV an atom lower, which isn't used.", "method": "Plane-wave PAW DFT in our DFT code. rev-vdW-DF2 made the structures and vibrations, from starts that learned potentials proposed, and r²SCAN+rVV10, optB88-vdW and RPBE are single points on those structures. optB88-vdW is close kin to rev-vdW-DF2, so their agreement shows little, and RPBE has no dispersion, so it binds large fragments too weakly. A star marks what is adsorbed. Each fragment is alone in its cell on a clean face, where a film that grows is crowded and rough. Energies are electronic, with no zero-point energy unless they say so. The slab is Al48Ti36, with its lowest 48 atoms held, in a cell of 1.37 nm² by 25 Å, with a dipole correction. Its k-mesh is 2×2 shifted for structures and 3×3 for energies, which are extrapolated from a Gaussian smearing of 0.2 eV. Each energy had a search for lower electronic states. rev-vdW-DF2's also tested for a magnet, and the other methods have spin only where it found one. Wavenumbers are with the slab held still, so by the reduced mass the stretch of a bond to one of its atoms is too low, by up to about half where that atom is much the lighter. Reactants and products are each at their lowest found, and apart, from runs that aren't among those timed here. Free molecules and solids were relaxed in rev-vdW-DF2 too, in cells and meshes of their own, and each method has one cutoff for them and the slab. Atoms count as bonded within 1.22 times the sum of their covalent radii plus 0.1 Å, and hollows of different stacking aren't told apart.", "search": "The learned potential PET-MAD began 18 scans and 40 guesses with the bonds half made, and refined the lowest, which it also tried at 24 other places. Another learned potential climbed from 32 copies of the lowest tops. DFT tried 3 of the lowest paths, and a lower one may exist. Moves between sites and conformers are taken to be faster than the step. One calculator jumped between all these structures, which is the likely cause of any warning on its trajectory's energy.", "known_errors": ["Against 15 barriers of small molecules on Ru, Rh, Ir and NiAl, derived from measurements (three are those of functionals that match molecular beams, one of them RPBE), the mean absolute error was 0.41 eV (46% of the mean size) in rev-vdW-DF2, 0.50 (55%) in r²SCAN+rVV10, 0.35 (39%) in optB88-vdW and 0.16 (18%) in RPBE. On average rev-vdW-DF2 put the 7 from the gas 0.56 eV (77%) too low, the 5 splittings on the surface 0.29 eV (31%) too low and the 3 recombinations 0.28 eV (22%) too high. In rev-vdW-DF2, 29 differences between them of over 0.2 eV (0.87 on average) were 58% off, and 86% had the right sign. So rev-vdW-DF2 missed our pass mark (0.2 eV and 25%, with differences under 50% off and 85% right in sign). RPBE met it. Trends between faces are barely tested. No measured case had a halogen, a precursor or a large ligand, or was on Mo or a silicide.", "In all 26 whole reactions that were checked against tabulated enthalpies (of metal halides, carbonyls and RuO₄), all four methods put the way from the gaseous precursor to the film too far uphill, by a mean 1.6 to 1.9 eV a molecule (47% to 57% of the mean size). Their spread doesn't show this error, and how it's shared among the steps is unknown.", "A random 162 steps were searched again on PET-MAD alone, about three times as hard and from another seed. In rev-vdW-DF2 its top was over 0.1 eV lower (about 14% of a typical barrier) in 24, and that much higher in 11. Only 10 of the lower ones were converged saddles that lead to the products, and those were at most 0.5 eV lower.", "As a test of the program alone, VASP made r²SCAN+rVV10 single points on the same structures for 1099 steps of smaller fragments without spin. Its barriers differed from our DFT code's by a mean 0.004 eV (0.6% of their mean size), and by at most 0.03."], "outcome": "The top is a saddle that was converged on DFT's forces, with a negative curvature along its mode. DFT relaxations from its two sides gave the structures before and after it. Those could stop at 0.05 eV/Å, so either may be a shelf and no true minimum.", "top_above_the_reactants_eV": {"rev-vdW-DF2": 0.12, "r²SCAN+rVV10": 0.17, "optB88-vdW": 0.18, "RPBE": 0.22, "range": "0.10 eV, 58% of their mean size (0.06 eV without RPBE)"}, "top_above_the_free_molecule_eV": {"rev-vdW-DF2": -1.98, "r²SCAN+rVV10": -2.15, "optB88-vdW": -1.89, "RPBE": -1.22, "range": "0.93 eV, 51% of their mean size (0.26 eV without RPBE)", "signs": "agree"}, "reaction_energy_eV": {"rev-vdW-DF2": -0.47, "r²SCAN+rVV10": -0.48, "optB88-vdW": -0.42, "RPBE": -0.39, "range": "0.09 eV, 20% of their mean size (0.06 eV without RPBE)", "signs": "agree"}, "rates": {"about": "By transition-state theory, at kT/h over the highest in free energy of the top and the two sides, with no tunnelling, diffusion or count of equivalent paths. Where two fragments meet, a constant is per site, and is to be multiplied by both coverages. The adsorbate's atoms vibrate harmonically on a rigid slab, with imaginary modes and those under 50 cm⁻¹ raised to that, which understates the entropy of what is loosely bound.", "°C": [200, 300, 400], "forward": {"rev-vdW-DF2_zero_point_change_to_the_top_eV": -0.06, "rev-vdW-DF2_prefactor_over_the_top_at_300_°C_per_s": "7.4e+12", "log10_rate_constant_per_s": {"rev-vdW-DF2": [12.2, 12.3, 12.5], "r²SCAN+rVV10": [11.7, 12.0, 12.1], "optB88-vdW": [11.6, 11.9, 12.1], "RPBE": [11.1, 11.5, 11.7], "range": [1.1, 0.8, 0.8], "range_without_RPBE": [0.6, 0.4, 0.4]}}, "backward": {"rev-vdW-DF2_zero_point_change_to_the_top_eV": -0.05, "rev-vdW-DF2_prefactor_over_the_top_at_300_°C_per_s": "5.4e+12", "log10_rate_constant_per_s": {"rev-vdW-DF2": [6.9, 8.0, 8.7], "r²SCAN+rVV10": [6.3, 7.5, 8.3], "optB88-vdW": [6.9, 7.9, 8.7], "RPBE": [6.8, 7.9, 8.6], "range": [0.6, 0.5, 0.4], "range_without_RPBE": [0.6, 0.5, 0.4]}}, "from_the_gas": {"about": "Of an ideal gas that is trapped at every collision, and then either leaves or takes this step, on 15 sites a nm².", "collisions_per_site_and_s_at_10_Pa": [5900.0, 5400.0, 4900.0], "log10_chance_per_collision": {"rev-vdW-DF2": [0.0, 0.0, 0.0], "r²SCAN+rVV10": [0.0, 0.0, 0.0], "optB88-vdW": [0.0, 0.0, 0.0], "RPBE": [0.0, 0.0, 0.0], "range": [0.0, 0.0, 0.0], "range_without_RPBE": [0.0, 0.0, 0.0]}}}, "in_rev-vdW-DF2": {"apart": {"AlHBr2*": "Al to 4 Al and 1 Ti; Br to 1 Al (×2); H to 1 Al", "AlBr2*": "Al to 4 Al and 1 Ti; Br to 1 Al (×2)", "H*": "H to 1 Al and 2 Ti"}, "along_the_path": {"before": {"eV_against_the_top_on_the_structures_mesh": -0.05, "parting_Al1–H4_Å": 1.8, "bonded": "Al to 2 Al and 2 Ti; Br to 1 Al (×2); H to 1 Ti"}, "top": {"eV_against_the_top_on_the_structures_mesh": 0.0, "parting_Al1–H4_Å": 2.29, "bonded": "Al to 2 Al and 2 Ti; Br to 1 Al (×2); H to 1 Al and 1 Ti"}, "after": {"eV_against_the_top_on_the_structures_mesh": -0.47, "parting_Al1–H4_Å": 3.93, "bonded": "Al to 4 Al and 1 Ti; Br to 1 Al (×2); H to 1 Al and 2 Ti"}}, "at_the_top": {"bonds_to_the_slab_Å": {"Al1–Al(s)": [2.63, 2.65], "Al1–Ti(s)": [2.68, 2.85], "Br2–Al(s)": [2.67], "Br3–Al(s)": [2.79], "H4–Ti(s)": [1.87], "H4–Al(s)": [1.89]}, "own_bonds_Å": {"Al1–Br2": 2.45, "Al1–Br3": 2.42}, "bader_charge_e": -1.59, "bader_charges_e": {"Al1": 0.71, "Br2": -0.8, "Br3": -0.79, "H4": -0.71}, "work_function_eV": {"clean": 4.29, "with_it": 4.53}, "d_band_centre_of_the_bonded_atoms_when_clean_eV": 1.13, "largest_move_of_a_slab_atom_Å": 0.38, "wavenumbers_cm-1": "124i 35 41 46 86 117 126 252 328 360 642 1258", "structure_Å": "Al1 0.00 0.00 1.24; Br2 1.93 0.25 2.72; Br3 -1.83 0.17 2.81; H4 0.58 2.12 0.61; Ti(s) 0.00 -1.09 -1.22; Ti(s) 0.02 1.64 -1.10; Al(s) 2.37 0.21 0.08; Al(s) -2.34 0.29 0.07; Al(s) 2.10 3.07 0.00"}}, "notes": ["No barrier was sought between the gas and its adsorbed state."], "run_times": ["a search for a fragment's poses with the learned potential PET-MAD (88 atoms): 468 s on 16 vCPUs (AMD EPYC).", "a search for a step's saddles with the learned potential PET-MAD (88 atoms): 697 s on 16 vCPUs (AMD EPYC).", "rev-vdW-DF2 search for a saddle and its ends in our DFT code, with the learned potential PET-MAD choosing the steps, 2 runs (88 atoms): 303 to 751 s each on 16 vCPUs (AMD EPYC, Intel Xeon).", "rev-vdW-DF2 relaxation of a slab in our DFT code (84 atoms): 24 s on 16 vCPUs (AMD EPYC).", "rev-vdW-DF2 single point on a slab in our DFT code, with a search for lower electronic states, 3 runs (84 to 88 atoms): 22 to 260 s each on 16 vCPUs (AMD EPYC).", "r²SCAN+rVV10 single point on a slab in our DFT code, with a search for lower electronic states, 2 runs (84 to 88 atoms): 85 to 196 s each on 16 vCPUs (AMD EPYC, Intel Xeon).", "optB88-vdW single point on a slab in our DFT code, with a search for lower electronic states, 2 runs (84 to 88 atoms): 35 to 41 s each on 16 vCPUs (AMD EPYC).", "RPBE single point on a slab in our DFT code, with a search for lower electronic states, 2 runs (84 to 88 atoms): 26 to 40 s each on 16 vCPUs (AMD EPYC).", "searches for saddles and their ends with a learned potential, and not DFT (88 atoms): 35 s on one shared H100.", "rev-vdW-DF2 force constants of an adsorbate by finite differences in our DFT code (88 atoms): 334 s on 16 vCPUs (AMD EPYC)."]}